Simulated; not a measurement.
{"formula": "Ba3In2Si4", "space_group": "C2/m", "property": "band gap", "method": {"name": "HSE06, without phonons or spin–orbit coupling", "program": "dft", "known_error": "In our tests HSE06 closed several narrow gaps, of up to 0.3 eV, and an optical one of 0.75 eV. A zero can also be false where the real crystal has a lower symmetry."}, "caution": "Some of these results are doubtful; see the notes after them.", "structure": {"cell": {"a": 13.265, "b": 4.385, "c": 9.276, "beta": 110.1}, "sites": [["Ba", "2a", 0, 0, 0], ["Ba", "4i", 0.3999, 0, 0.3204], ["In", "4i", 0.2996, 0, 0.6689], ["Si", "4i", 0.1117, 0, 0.3977], ["Si", "4i", 0.2792, 0, 0.9569]], "relaxed_in": "r²SCAN", "starting_structure": "a guess, made by putting other elements into a structure that a learned potential had relaxed, and scaling its cell"}, "values": {"band_gap_eV": 0.0, "band_gap_with_spin_orbit_eV": null}, "ground_state": {"method": "r²SCAN", "program": "dft", "energy_above_hull_meV_per_atom": 102, "band_gap_eV": 0.0, "magnetic_order": "none"}, "notes_on_the_results": {"notes": ["The valence and conduction bands overlap, by at least 0.34 eV.", "With spin–orbit coupling a gap may open where bands touch or cross.", "HSE06 with spin–orbit coupling wasn't run, since so plain a metal would have no gap with it either."]}, "run_times": {"this_property": ["HSE06 single point with band energies (9 atoms, 72 k-points, bands at 10 k-points): 27 s on 16 vCPUs (AMD EPYC)."]}}